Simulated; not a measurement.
{"property": "core-level binding energies and their shifts (XPS)", "surface": "bare Ir(111)", "species": "CCTBA (dicobalt hexacarbonyl tert-butylacetylene), after a reaction on the surface. It is split into C10H9Co2O4 (bonded to the surface's Ir), 2 × CO (bonded to the surface's Ir) and H (bonded to the surface's Ir). Within the adsorbate 1 C–H and 2 Co–C bonds opened.", "structure_from": "r²SCAN+rVV10 in our DFT code relaxed it, after a search with a learned potential. That search was for the whole adsorbate and met this product on the way, so other products may lie lower, and the barrier to it wasn't calculated. In that functional it lies at -6.90 eV from the clean slab and the free adsorbate.", "series": ["Core levels of the products of the adsorption of CCTBA on the close-packed faces of bare metals, changing the metal"], "slab": "The slab was cut from the bulk crystal, with 4 atomic layers. The lowest 2 are held at the bulk's places. Its pattern was then repeated in a wider cell. Here its cell has 100 Ir, 12 C, 2 Co, 6 O and 10 H in all, on 1.59 nm², which makes 0.63 of the added species per nm².", "definition": "A binding energy is the energy that takes one electron out of that atom's core shell, with the other electrons relaxed and the nuclei held, as in the main line of an X-ray photoelectron spectrum (XPS). It counts from the Fermi level. For a shift from a gas, the clean face's work function is added. A shift is this line less the other, so that a positive one is a higher binding energy. Its initial-state part is the change in the depth of the shell's Kohn–Sham level without a hole, and its final-state part is the rest, which is negative where the hole is better screened. Satellites, multiplets and vibrations are left out.", "method": "Plane-wave PAW DFT in VASP 6.6.1, in r²SCAN, RPBE and PBEsol, all on that one structure, with a cutoff of 450 eV, real-space projectors, Gaussian smearing of 0.15 eV, a shifted 3×3 mesh, and the Coulomb kernel cut off across the vacuum. The PAW files are Ir, C, Co, O and H. Each energy is the difference of two self-consistent total energies, with and without the hole (ΔSCF). The hole is spherical and has no spin, and the rest of the core is frozen. The runs have no spin. The electron goes to the Fermi level. Our own classical correction, for a charge and its mirror image with the calculated dipole, takes out the repulsion of the hole's periodic images. Charges are Bader's, from critic2, and count the hole's own. They're only a rough guide to a shift, since a hole makes its atom's basin swell, and the border between two atoms of one element moves easily. So a species' gain of Bader electrons overstates what the hole draws from the slab, most of all where its atom is bonded to the surface. A bond here is a distance within about 0.4 Å of the sum of two covalent radii.", "scale": "The calculation gives only differences, so each functional is made to match one measured line of each element, which no shift depends on: Co 2p3/2 at 778.06 eV from the Fermi level in CoTe₂ (as given by Shelke et al., 2025); C 1s at 290.84 eV in CH4 gas (as given by Wang and Chong, 2025); O 1s at 539.9 eV in H2O gas (as given by Ozaki et al., 2016); Ir 4f7/2 at 60.8 eV from the Fermi level in iridium (as given by the X-Ray Data Booklet).", "known_errors": "Our lab check was on faces of metals, clean and with atoms or small molecules. r²SCAN missed 19 measured shifts of the substrate's own top atoms by 0.07 eV on average, or 20% of their mean size (RPBE by 0.06 eV and PBEsol by 0.06 eV), and by 0.1 at most, and had the right sign in 15 of the 15 of 0.2 eV or more. It missed 34 binding energies by 0.20 eV on average, or 0.05% (RPBE by 0.26 eV and PBEsol by 0.27 eV), and by 0.7 at most. In a change of those from one species or surface to another it missed by 0.29 eV, or 23% of the changes' mean size. That met our own marks. It had no case like this one, with such a species on this sort of substrate, so these values' errors may be larger. A transition metal's own line in a compound is less sure: r²SCAN missed 6 measured shifts of Ti, Cr, Fe and Co between gases by 0.45 eV on average, or 18% (HSE06 by 0.30 eV). The scale of Co is set in a metallic crystal, and carries over to other materials less well. On such scales r²SCAN's binding energies of gases were off from measurements by -0.1 to +0.1 eV for Sn, -1.2 to -0.3 eV for Ti, -1.1 to -0.3 eV for Cr, +0.3 to +0.4 eV for Fe and +0.2 to +0.9 eV for Co (at most 0.3%), and no other element was tested. A distance between such a line and another element's has that error too, and shifts between like compounds should be surer. On the molecules by which we chose the PAW files, r²SCAN's shifts differed on average from those of all-electron PySCF, whose whole core relaxes, by 0.04 eV for Co (5%; 2 molecules; 0.17 eV in the final-state part alone), 0.05 eV for C (1%; 10 molecules; 0.03 eV in the final-state part alone) and 0.03 eV for O (2%; 8 molecules; 0.05 eV in the final-state part alone). No all-electron calculation has tested the frozen core of Ir. In tests on Al, Cu or Ru, a line moved by 0.02 eV on average and 0.07 at most with the holes twice as far apart, at the same coverage (6 holes, in PBEsol); by 0.01 eV on average and 0.02 at most with a finer k-mesh (6 holes, in PBEsol); by 0.04 eV on average and 0.14 at most with a cutoff of 600 eV and exact projectors (6 holes, in r²SCAN). At the top of a tall species the holes' distance moved one by 0.11 eV. No thicker slab of a metal was tested. No shift of a surface species from a free molecule was checked against measurements, and such a one also has the error of the face's vacuum level. The lines are for this coverage, and include the field of the species in the other cells. In three PBEsol tests outside metals, a quarter of the coverage moved a line by 0.14 to 0.37 eV, or 14 to 27% of the species' change to the vacuum level. A line also depends on its structure: bonds 0.02 Å shorter moved one molecule's Hf 4f by 0.22 eV.", "not_calculated": "The lines of 3 further sorts of atom in or beside the species.", "substrate": {"about": "Its own lines are of a hole in a supercell of 64 atoms of the bulk crystal, at the slab's calculated lattice. The scales' crystals have lattices of their own, so even a pure metal's line can differ a little from the one that sets its scale.", "binding_energy_eV": {"Ir 4f7/2": {"r²SCAN": 60.81, "RPBE": 60.81, "PBEsol": 60.81}}, "clean_face's_work_function_eV": {"r²SCAN": 5.56, "RPBE": 5.35, "PBEsol": 5.64}, "work_function_with_the_species_in_r²SCAN_eV": 5.52}, "lines": [{"line": "Co 2p3/2", "atom": "Co1", "which_is": "Co in C10H9Co2O4, bonded to 3 C and Co, and to 2 Ir of the surface", "atoms_like_it_with_itself": 2, "bond_lengths_ang": {"C": [1.73, 1.93, 1.98], "Co": [2.43], "surface Ir": [2.53, 2.85]}, "height_over_the_clean_face's_outermost_heavy_atom_ang": 2.2, "binding_energy_eV": {"r²SCAN": 778.68, "RPBE": 778.72, "PBEsol": 778.73}, "shifts": [{"from": "free CCTBA's Co bonded to 5 C and Co", "eV": {"r²SCAN": -2.63, "RPBE": -2.67, "PBEsol": -2.48}, "initial-state_part_in_r²SCAN_eV": -0.32, "final-state_part_in_r²SCAN_eV": -2.31}], "in_r²SCAN": {"bader_charge_without_and_with_the_hole_e": [0.54, 0.39], "species'_gain_of_bader_electrons_with_the_hole": 0.99, "correction_for_the_hole's_images_already_included_eV": 0.0}}, {"line": "C 1s", "atom": "C2", "which_is": "C in C10H9Co2O4, bonded to C, and to 3 Ir of the surface", "atoms_like_it_with_itself": 1, "bond_lengths_ang": {"C": [1.41], "surface Ir": [2.03, 2.04, 2.09]}, "height_over_the_clean_face's_outermost_heavy_atom_ang": 1.4, "binding_energy_eV": {"r²SCAN": 284.11, "RPBE": 284.18, "PBEsol": 284.37}, "shifts": [{"from": "free CCTBA's C bonded to H, C and 2 Co", "eV": {"r²SCAN": -0.52, "RPBE": -0.55, "PBEsol": -0.36}, "initial-state_part_in_r²SCAN_eV": 1.9, "final-state_part_in_r²SCAN_eV": -2.42}], "in_r²SCAN": {"bader_charge_without_and_with_the_hole_e": [-0.44, -1.06], "species'_gain_of_bader_electrons_with_the_hole": 1.24, "correction_for_the_hole's_images_already_included_eV": 0.0}}, {"line": "O 1s", "atom": "O3", "which_is": "O in C10H9Co2O4, bonded to C", "atoms_like_it_with_itself": 2, "bond_lengths_ang": {"C": [1.17]}, "height_over_the_clean_face's_outermost_heavy_atom_ang": 2.9, "binding_energy_eV": {"r²SCAN": 530.94, "RPBE": 530.91, "PBEsol": 531.01}, "shifts": [{"from": "free CCTBA's O bonded to C", "eV": {"r²SCAN": -3.02, "RPBE": -3.04, "PBEsol": -2.89}, "initial-state_part_in_r²SCAN_eV": -0.48, "final-state_part_in_r²SCAN_eV": -2.54}], "in_r²SCAN": {"bader_charge_without_and_with_the_hole_e": [-1.13, -0.74], "species'_gain_of_bader_electrons_with_the_hole": 0.87, "correction_for_the_hole's_images_already_included_eV": 0.0}}, {"line": "O 1s", "atom": "O4", "which_is": "O in C10H9Co2O4, bonded to C", "atoms_like_it_with_itself": 2, "bond_lengths_ang": {"C": [1.14]}, "height_over_the_clean_face's_outermost_heavy_atom_ang": 4.9, "doubt": "The hole draws much of an electron from the slab, although it lies over 4 Å above the surface. That state may be weak in a spectrum, whose main line would then lie higher.", "binding_energy_eV": {"r²SCAN": 532.32, "RPBE": 532.23, "PBEsol": 532.31}, "shifts": [{"from": "free CCTBA's O bonded to C", "eV": {"r²SCAN": -1.64, "RPBE": -1.73, "PBEsol": -1.59}, "initial-state_part_in_r²SCAN_eV": 0.38, "final-state_part_in_r²SCAN_eV": -2.02}], "in_r²SCAN": {"bader_charge_without_and_with_the_hole_e": [-1.12, -0.7], "species'_gain_of_bader_electrons_with_the_hole": 0.91, "range_of_the_like_atoms'_initial-state_shifts_from_this_one_eV": [0.0, 0.06], "correction_for_the_hole's_images_already_included_eV": -0.02}}, {"line": "C 1s", "atom": "C5", "which_is": "C in CO, bonded to O, and to Ir of the surface", "atoms_like_it_with_itself": 2, "bond_lengths_ang": {"O": [1.15], "surface Ir": [1.84]}, "height_over_the_clean_face's_outermost_heavy_atom_ang": 2.0, "binding_energy_eV": {"r²SCAN": 286.27, "RPBE": 286.09, "PBEsol": 286.29}, "shifts": [{"from": "free CCTBA's C bonded to O and Co (the mean of 6 such atoms, at 293.23 eV in r²SCAN, which lie from 293.15 to 293.38)", "eV": {"r²SCAN": -1.4, "RPBE": -1.45, "PBEsol": -1.3}, "initial-state_part_in_r²SCAN_eV": 1.04, "final-state_part_in_r²SCAN_eV": -2.44}], "in_r²SCAN": {"bader_charge_without_and_with_the_hole_e": [0.96, 0.25], "species'_gain_of_bader_electrons_with_the_hole": 1.13, "correction_for_the_hole's_images_already_included_eV": 0.0}}, {"line": "C 1s", "atom": "C6", "which_is": "C in C10H9Co2O4, bonded to O and Co, and to Ir of the surface", "atoms_like_it_with_itself": 2, "bond_lengths_ang": {"O": [1.17], "Co": [1.91], "surface Ir": [1.99]}, "height_over_the_clean_face's_outermost_heavy_atom_ang": 2.2, "binding_energy_eV": {"r²SCAN": 285.59, "RPBE": 285.5, "PBEsol": 285.7}, "shifts": [{"from": "free CCTBA's C bonded to O and Co (the mean of 6 such atoms, at 293.23 eV in r²SCAN, which lie from 293.15 to 293.38)", "eV": {"r²SCAN": -2.07, "RPBE": -2.04, "PBEsol": -1.9}, "initial-state_part_in_r²SCAN_eV": 0.54, "final-state_part_in_r²SCAN_eV": -2.61}], "in_r²SCAN": {"bader_charge_without_and_with_the_hole_e": [0.86, 0.18], "species'_gain_of_bader_electrons_with_the_hole": 1.04, "correction_for_the_hole's_images_already_included_eV": 0.0}}, {"line": "C 1s", "atom": "C7", "which_is": "C in C10H9Co2O4, bonded to 2 C and 2 Co", "atoms_like_it_with_itself": 1, "bond_lengths_ang": {"C": [1.41, 1.53], "Co": [1.98, 1.98]}, "height_over_the_clean_face's_outermost_heavy_atom_ang": 2.7, "binding_energy_eV": {"r²SCAN": 283.38, "RPBE": 283.5, "PBEsol": 283.7}, "shifts": [{"from": "free CCTBA's C bonded to 2 C and 2 Co", "eV": {"r²SCAN": -1.38, "RPBE": -1.38, "PBEsol": -1.22}, "initial-state_part_in_r²SCAN_eV": 0.95, "final-state_part_in_r²SCAN_eV": -2.33}], "in_r²SCAN": {"bader_charge_without_and_with_the_hole_e": [-0.15, -1.08], "species'_gain_of_bader_electrons_with_the_hole": 0.93, "correction_for_the_hole's_images_already_included_eV": 0.0}}, {"line": "C 1s", "atom": "C8", "which_is": "C in C10H9Co2O4, bonded to O and Co", "atoms_like_it_with_itself": 2, "bond_lengths_ang": {"O": [1.14], "Co": [1.74]}, "height_over_the_clean_face's_outermost_heavy_atom_ang": 3.8, "binding_energy_eV": {"r²SCAN": 285.79, "RPBE": 285.59, "PBEsol": 285.8}, "shifts": [{"from": "free CCTBA's C bonded to O and Co (the mean of 6 such atoms, at 293.23 eV in r²SCAN, which lie from 293.15 to 293.38)", "eV": {"r²SCAN": -1.88, "RPBE": -1.95, "PBEsol": -1.8}, "initial-state_part_in_r²SCAN_eV": 0.33, "final-state_part_in_r²SCAN_eV": -2.21}], "in_r²SCAN": {"bader_charge_without_and_with_the_hole_e": [1.01, 0.38], "species'_gain_of_bader_electrons_with_the_hole": 0.95, "correction_for_the_hole's_images_already_included_eV": -0.01}}, {"line": "C 1s", "atom": "C9", "which_is": "C in C10H9Co2O4, bonded to 3 H and C", "atoms_like_it_with_itself": 3, "bond_lengths_ang": {"H": [1.09, 1.09, 1.09], "C": [1.54]}, "height_over_the_clean_face's_outermost_heavy_atom_ang": 4.0, "doubt": "The hole draws much of an electron from the slab, although it lies over 4 Å above the surface. That state may be weak in a spectrum, whose main line would then lie higher.", "binding_energy_eV": {"r²SCAN": 283.56, "RPBE": 283.65, "PBEsol": 283.57}, "shifts": [{"from": "free CCTBA's C bonded to 3 H and C", "eV": {"r²SCAN": -1.35, "RPBE": -1.39, "PBEsol": -1.28}, "initial-state_part_in_r²SCAN_eV": 0.23, "final-state_part_in_r²SCAN_eV": -1.58}], "in_r²SCAN": {"bader_charge_without_and_with_the_hole_e": [-0.01, -1.08], "species'_gain_of_bader_electrons_with_the_hole": 0.64, "range_of_the_like_atoms'_initial-state_shifts_from_this_one_eV": [-0.06, 0.03], "correction_for_the_hole's_images_already_included_eV": -0.07}}, {"line": "Ir 4f7/2", "atom": "Ir10", "which_is": "surface Ir bonded to 9 Ir, and to C and 2 Co of the species", "atoms_like_it_with_itself": 1, "bond_lengths_ang": {"Ir": "2.66 to 2.80", "species C": [2.09], "species Co": [2.52, 2.53]}, "height_over_the_clean_face's_outermost_heavy_atom_ang": 0.0, "binding_energy_eV": {"r²SCAN": 60.85, "RPBE": 60.84, "PBEsol": 60.83}, "shifts": [{"from": "the substrate's own line", "eV": {"r²SCAN": 0.04, "RPBE": 0.03, "PBEsol": 0.02}, "initial-state_part_in_r²SCAN_eV": -0.1, "final-state_part_in_r²SCAN_eV": 0.14}], "in_r²SCAN": {"bader_charge_without_and_with_the_hole_e": [-0.14, -0.29], "correction_for_the_hole's_images_already_included_eV": 0.0}}, {"line": "Ir 4f7/2", "atom": "Ir11", "which_is": "surface Ir bonded to H and 9 Ir", "atoms_like_it_with_itself": 2, "bond_lengths_ang": {"H": [1.94], "Ir": "2.66 to 2.78"}, "height_over_the_clean_face's_outermost_heavy_atom_ang": 0.0, "binding_energy_eV": {"r²SCAN": 60.33, "RPBE": 60.34, "PBEsol": 60.35}, "shifts": [{"from": "the substrate's own line", "eV": {"r²SCAN": -0.48, "RPBE": -0.47, "PBEsol": -0.45}, "initial-state_part_in_r²SCAN_eV": -0.49, "final-state_part_in_r²SCAN_eV": 0.01}], "in_r²SCAN": {"bader_charge_without_and_with_the_hole_e": [0.0, -0.15], "correction_for_the_hole's_images_already_included_eV": 0.0}}, {"line": "Ir 4f7/2", "atom": "Ir12", "which_is": "surface Ir bonded to 9 Ir, and to C and Co of the species", "atoms_like_it_with_itself": 2, "bond_lengths_ang": {"Ir": "2.71 to 2.91", "species C": [1.84], "species Co": [2.85]}, "height_over_the_clean_face's_outermost_heavy_atom_ang": 0.3, "binding_energy_eV": {"r²SCAN": 61.07, "RPBE": 61.02, "PBEsol": 60.99}, "shifts": [{"from": "the substrate's own line", "eV": {"r²SCAN": 0.26, "RPBE": 0.21, "PBEsol": 0.19}, "initial-state_part_in_r²SCAN_eV": -0.05, "final-state_part_in_r²SCAN_eV": 0.31}], "in_r²SCAN": {"bader_charge_without_and_with_the_hole_e": [0.06, -0.08], "correction_for_the_hole's_images_already_included_eV": 0.0}}, {"line": "Ir 4f7/2", "atom": "Ir13", "which_is": "surface Ir bonded to H and 9 Ir, and to C of the species", "atoms_like_it_with_itself": 1, "bond_lengths_ang": {"H": [1.86], "Ir": "2.72 to 2.79", "species C": [2.04]}, "height_over_the_clean_face's_outermost_heavy_atom_ang": 0.1, "binding_energy_eV": {"r²SCAN": 60.55, "RPBE": 60.56, "PBEsol": 60.55}, "shifts": [{"from": "the substrate's own line", "eV": {"r²SCAN": -0.26, "RPBE": -0.25, "PBEsol": -0.25}, "initial-state_part_in_r²SCAN_eV": -0.37, "final-state_part_in_r²SCAN_eV": 0.11}], "in_r²SCAN": {"bader_charge_without_and_with_the_hole_e": [0.11, -0.05], "correction_for_the_hole's_images_already_included_eV": 0.0}}], "agreement_of_the_functionals": {"shifts_whose_sign_they_agree_on": 12, "shifts_whose_sign_they_disagree_on": 0, "other_shifts_within_0.1_eV_of_zero_in_one_or_more": 1, "their_mean_span": "0.12 eV, or 9% of the shifts' mean size"}, "clean_face's_top_atoms'_binding_energies_in_r²SCAN_eV": ["Ir bonded to 9 Ir, 0.0 Å deep: 60.34", "Ir bonded to 12 Ir, 2.2 Å deep: 60.96"], "structure": {"about": "In Å, with z along the outward normal. The atoms with lines are numbered, and the rest of the species and the slab's nearest atoms follow.", "cell_ang": [[13.555, 0.0, 0.0], [-6.777, 11.739, 0.0], [0.0, 0.0, 23.0]], "atoms": ["Co1 0.00 0.00 0.00", "C2 -1.21 -1.89 -0.86", "O3 2.66 -0.91 0.67", "O4 -2.92 1.06 2.63", "C5 0.30 2.70 -0.20", "C6 -4.22 -0.63 -0.06", "C7 -1.23 -1.47 0.48", "C8 -2.72 0.62 1.60", "C9 0.23 -2.98 1.79", "Ir10 -1.23 -0.29 -2.20", "Ir11 -5.36 -2.67 -2.22", "Ir12 0.17 2.09 -1.93", "Ir13 -2.58 -2.68 -2.16", "C -1.21 -2.44 1.65", "C -2.14 -3.62 1.35", "C -1.65 -1.83 2.98", "C 0.33 0.47 1.63", "O 0.59 0.81 2.69", "O 0.39 3.21 0.83", "C 1.84 -0.58 -0.10", "Co -2.43 0.03 -0.01", "O -4.98 -1.06 0.72", "C -2.84 2.79 -0.25", "O -2.96 3.32 0.77", "H 0.23 -3.78 2.53", "H 0.92 -2.20 2.13", "H 0.59 -3.38 0.84", "H -1.80 -4.19 0.49", "H -2.16 -4.29 2.21", "H -3.16 -3.28 1.16", "H -1.08 -0.94 3.25", "H -2.71 -1.58 2.97", "H -1.50 -2.57 3.77", "Ir -2.63 2.08 -1.94", "H -3.94 -3.49 -1.18", "Ir 1.56 -0.32 -2.03", "Ir -4.03 -0.30 -2.01", "Ir 0.14 -2.70 -2.15", "Ir -2.57 0.50 -4.36", "Ir 0.11 0.49 -4.37", "Ir -6.65 -1.87 -4.41", "Ir -8.01 -2.66 -2.24", "Ir -5.29 -4.22 -4.41", "Ir -6.68 -5.01 -2.23", "Ir -6.69 -0.32 -2.24", "Ir -3.93 -1.86 -4.38", "Ir -1.24 -1.86 -4.41", "Ir 1.50 4.43 -2.24", "Ir -2.58 -4.21 -4.40", "Ir -3.95 -5.04 -2.20", "Ir 2.88 2.06 -2.23", "Ir -1.22 -5.06 -2.24", "Ir -1.23 4.44 -2.25", "Ir -3.97 4.43 -2.24", "Ir 1.47 2.81 -4.39", "Ir -1.23 2.82 -4.37", "Ir -10.71 -2.69 -2.24"]}, "run_times": ["the ground state of a slab in VASP, in PBEsol and then RPBE and then r²SCAN (130 atoms): 8,763 s on 16 vCPUs (Intel Xeon).", "a core hole of a slab in VASP, in PBEsol and then RPBE and then r²SCAN, 13 runs (130 atoms): 5,002 to 11,792 s each on 16 vCPUs (AMD EPYC, Intel Xeon)."]}